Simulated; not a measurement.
{"formula": "Bi4Ru6O19", "space_group": "P1", "property": "magnetic ground state among collinear orders", "method": {"name": "r²SCAN", "program": "dft", "known_error": "On insulators without a U in our tests, it told rightly whether a magnet has a net moment or is an antiferromagnet in 124 of 135, missed measured ordered moments by 0.4 μB on average, and gave an order to 9 of 22 that really have none. Its competing phases and elements may have used any of our builds. Put on one zero, their energies agreed within 0.13 meV per atom in nine of ten, but about one magnetic run in fifty ended in another state."}, "notes": ["The moments are spins alone, and a site's is that within a sphere whose radius is about 0.4 of its atom's shortest bond. That holds only a third to three quarters of a 4d or 5d ion's spin.", "A label such as Ru3 counts that element's sites, in the structure's order.", "The values with spin–orbit coupling rest on a further run, with no atom moved and the spins started along c. All the others leave it out.", "The magnetic orders were compared without spin–orbit coupling, which is strong on Ru, and can change which is lowest."], "caution": "Some of these results are doubtful; see the notes after them.", "structure": {"cell": {"a": 7.716, "b": 7.771, "c": 7.792, "alpha": 109.41, "beta": 109.27, "gamma": 109.14}, "sites": [["Bi", "1a", 0, 0, 0], ["Bi", "1a", 0.0005, 0.2897, 0.6867], ["Bi", "1a", 0.2981, 0.5948, 0.2796], ["Bi", "1a", 0.6106, 0.3103, 0.0102], ["Ru", "1a", 0.1181, 0.9284, 0.4788], ["Ru", "1a", 0.3461, 0.7977, 0.8414], ["Ru", "1a", 0.4798, 0.4294, 0.6225], ["Ru", "1a", 0.4884, 0.1555, 0.3514], ["Ru", "1a", 0.6239, 0.7993, 0.1186], ["Ru", "1a", 0.8455, 0.6615, 0.4906], ["O", "1a", 0.0349, 0.2995, 0.9879], ["O", "1a", 0.0466, 0.6735, 0.726], ["O", "1a", 0.2573, 0.9186, 0.3099], ["O", "1a", 0.2824, 0.236, 0.6694], ["O", "1a", 0.3026, 0.2896, 0.309], ["O", "1a", 0.3101, 0.561, 0.6169], ["O", "1a", 0.311, 0.6295, 0.9872], ["O", "1a", 0.3486, 0.9335, 0.683], ["O", "1a", 0.3551, 0.0467, 0.0436], ["O", "1a", 0.5961, 0.6017, 0.2374], ["O", "1a", 0.6351, 0.0012, 0.3592], ["O", "1a", 0.645, 0.5848, 0.9229], ["O", "1a", 0.6553, 0.2936, 0.655], ["O", "1a", 0.6623, 0.9734, 0.9835], ["O", "1a", 0.6797, 0.6584, 0.6198], ["O", "1a", 0.7138, 0.3573, 0.3437], ["O", "1a", 0.9274, 0.9627, 0.2717], ["O", "1a", 0.9758, 0.618, 0.3089], ["O", "1a", 0.9781, 0.9736, 0.6535]], "relaxed_in": "r²SCAN", "starting_structure": "a calculated one from the Alexandria database"}, "values": {"magnetic_order": "antiferromagnetic", "kind_of_order_is_decided_in_this_method": true, "net_moment_μB_per_formula_unit": 0.0, "site_moments_μB": {"Ru3": [0.48, -0.48], "Ru4": [0.92, -0.92], "Ru2": [0.74, -0.74], "Ru5": [0.48, -0.48], "Ru6": [0.74, -0.74], "Ru1": [0.5, -0.5], "O2": [0.18, -0.18], "O8": [0.06, -0.06], "O15": [0.08, -0.08], "O3": [0.12, -0.12], "O16": [0.07, -0.07], "O9": [0.04, -0.04], "O11": [0.04, -0.04], "O12": [0.07, -0.07]}, "with_spin_orbit": {"sizes_of_spin_moments_μB": {"Ru": {"from": 0.46, "to": 0.9}, "O": {"from": 0.0, "to": 0.18}}}, "without_it_on_the_same_k_points": {"sizes_of_spin_moments_μB": {"Ru": {"from": 0.48, "to": 0.92}, "O": {"from": 0.0, "to": 0.18}}}, "list_of_orders": [{"order": "spins opposed in none of the Ru–Ru pairs at 2.44 Å and all at 3.47 Å", "energy_meV_per_magnetic_atom": -26}, {"order": "spins opposed in none of the Ru–Ru pairs at 2.44 Å and 2/3 at 3.47 Å", "energy_meV_per_magnetic_atom": -14.3}, {"order": "spins opposed in 1/3 of the Ru–Ru pairs at 2.44 Å and 2/3 at 3.47 Å", "energy_meV_per_magnetic_atom": -10.6}, {"order": "spins opposed in 2/3 of the Ru–Ru pairs at 2.44 Å and half at 3.47 Å", "energy_meV_per_magnetic_atom": -6.0}, {"order": "the ground state's order (spins opposed in all of the Ru–Ru pairs at 2.44 Å and half at 3.47 Å)", "energy_meV_per_magnetic_atom": -1.1}, {"order": "parallel spins", "energy_meV_per_magnetic_atom": 0}]}, "ground_state": {"method": "r²SCAN", "program": "dft", "energy_above_hull_meV_per_atom": 77}, "notes_on_the_results": {"notes": ["By their coarse meshes of k-points, the list's energies can be several meV off.", "The crystal's relaxation began in space group I23 with 29 atoms in the primitive cell, and didn't keep that symmetry.", "Spins are opposed in all of the Ru1–Ru6 pairs at 2.48 Å and in all of the Ru2–Ru5 pairs at 2.48 Å.", "This is the lowest state found from 13 collinear starts. The list's distances and energies, per Ru, are from rougher runs with fewer k-points, on the structure to which parallel spins first relaxed. With the two compared states relaxed and with the full k-points, this state lies 34 meV per Ru below parallel spins. The order that is lowest in the list ends 7.6 meV per Ru above this one. The list leaves out further states, from −5.0 up.", "This order ends lower than in the list, after a relaxation that strains the crystal by up to 1.4% and shifts atoms by up to 0.60 Å.", "This order's structure is far from that of the state with which it's compared, and no relaxation from it ended with parallel spins, so their difference needn't be a coupling of the spins.", "Parallel spins gain 10.5 meV per Ru when they are relaxed from the opposed order's symmetrised structure, with the net moment held at 10 μB in the primitive cell, instead of the 8.0 that they had reached freely. That shifts atoms by up to 0.11 Å, and the gain includes any tilts or other moves that come with it. The comparison of the orders is with that state.", "The ground state's band edges weren't searched for again with spin–orbit coupling, so its gap with that may be too wide.", "Without a U, the gap in r²SCAN of a compound with moments on an open d shell can be several times too narrow."]}}